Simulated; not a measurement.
{"series": "A metal's adatom takes a ligand from the terrace and desorbs (the metal and its face: W on W(110); the atoms of that element that it already has: 2; its other ligands, which are O atoms: 1; the atoms of that element on the cell's terrace: 1)", "what_changes": "the element that it takes", "about": "These values are gathered from the members' own records, and the series may have further members that aren't given here. A pair of members is compared in the methods that have both. The methods disagree on it if two put it in opposite orders, each by more than any stated margin, and it's otherwise too close to tell if one is within that margin. Signs are counted likewise. A percentage is null where the mean size is within the margin. Agreement between methods doesn't show that they're right.", "quantities": [{"quantity": "the barrier to the ligand's uptake, from the lowest earlier minimum, in eV", "methods_and_checks": ["Plane-wave PAW DFT on slabs in the DFT code, with no zero-point terms. A learned potential proposed the structures, r²SCAN+rVV10 converged them, and any other method is a single point on those. This sort of step hasn't been checked against measurements. In a related check of 14 measured bonds of H, O, Cl and I atoms to metals, r²SCAN+rVV10 overbound by a mean 12% (28% in the four with a halogen), where RPBE erred by 5%. RPBE has no dispersion term, so can put a state that dispersion binds, as it does a large adsorbed molecule, far too high. The methods' agreement is therefore also counted without it. Each member's path starts from just one arrangement. So a difference of several tenths of an eV, or as much as a barrier itself, may only reflect the side from which the ligand comes, or a missed path."], "members": [{"member": "F", "note": "Its own record lists a doubt.", "r²SCAN+rVV10": 0.7, "rev-vdW-DF2": 0.65, "RPBE": 0.53}, {"member": "Cl", "note": "Its own record lists a doubt. The barrier counts from before a move of 2.7 Å to the path's start, whose own saddle wasn't located. Its path ends 0.41 eV above the lowest adsorbed product found. ", "r²SCAN+rVV10": 1.14, "rev-vdW-DF2": 1.06, "RPBE": 1.19}], "agreement": {"margin": 0.03, "all methods but RPBE": {"on_each_member's_sign": {"agree": 2, "disagree": 0}, "on_each_pair's_order": {"agree": 1, "disagree": 0}}, "all methods": {"on_each_member's_sign": {"agree": 2, "disagree": 0}, "on_each_pair's_order": {"agree": 1, "disagree": 0}}, "rev-vdW-DF2 against r²SCAN+rVV10": {"on_each_member's_sign": {"agree": 2, "disagree": 0}, "on_each_pair's_order": {"agree": 1, "disagree": 0}, "mean_difference": -0.065, "mean_absolute_difference_as_percent_of_the_mean_size": 7.1, "mean_absolute_difference_in_changes_between_members_as_percent_of_their_mean_size": 6.8}, "RPBE against r²SCAN+rVV10": {"on_each_member's_sign": {"agree": 2, "disagree": 0}, "on_each_pair's_order": {"agree": 1, "disagree": 0}, "mean_difference": -0.06, "mean_absolute_difference_as_percent_of_the_mean_size": 12.0, "mean_absolute_difference_in_changes_between_members_as_percent_of_their_mean_size": 50.0}}}, {"quantity": "the reaction energy of the ligand's uptake, to the lowest adsorbed product found, in eV", "methods_and_checks": ["Plane-wave PAW DFT on slabs in the DFT code, with no zero-point terms. A learned potential proposed the structures, r²SCAN+rVV10 converged them, and any other method is a single point on those. This sort of step hasn't been checked against measurements. In a related check of 14 measured bonds of H, O, Cl and I atoms to metals, r²SCAN+rVV10 overbound by a mean 12% (28% in the four with a halogen), where RPBE erred by 5%. RPBE has no dispersion term, so can put a state that dispersion binds, as it does a large adsorbed molecule, far too high. The methods' agreement is therefore also counted without it."], "members": [{"member": "F", "note": "Its own record lists a doubt.", "r²SCAN+rVV10": -0.11, "rev-vdW-DF2": -0.12, "RPBE": -0.14}, {"member": "Cl", "note": "Its own record lists a doubt.", "r²SCAN+rVV10": 0.57, "rev-vdW-DF2": 0.44, "RPBE": 0.32}], "agreement": {"margin": 0.03, "all methods but RPBE": {"on_each_member's_sign": {"agree": 2, "disagree": 0}, "on_each_pair's_order": {"agree": 1, "disagree": 0}}, "all methods": {"on_each_member's_sign": {"agree": 2, "disagree": 0}, "on_each_pair's_order": {"agree": 1, "disagree": 0}}, "rev-vdW-DF2 against r²SCAN+rVV10": {"on_each_member's_sign": {"agree": 2, "disagree": 0}, "on_each_pair's_order": {"agree": 1, "disagree": 0}, "mean_difference": -0.07, "mean_absolute_difference_as_percent_of_the_mean_size": 20.6, "mean_absolute_difference_in_changes_between_members_as_percent_of_their_mean_size": 17.6}, "RPBE against r²SCAN+rVV10": {"on_each_member's_sign": {"agree": 2, "disagree": 0}, "on_each_pair's_order": {"agree": 1, "disagree": 0}, "mean_difference": -0.14, "mean_absolute_difference_as_percent_of_the_mean_size": 41.2, "mean_absolute_difference_in_changes_between_members_as_percent_of_their_mean_size": 32.4}}}, {"quantity": "the desorption energy of the lowest adsorbed product found, in eV", "methods_and_checks": ["Plane-wave PAW DFT on slabs in the DFT code, with no zero-point terms. A learned potential proposed the structures, r²SCAN+rVV10 converged them, and any other method is a single point on those. This sort of step hasn't been checked against measurements. In a related check of 14 measured bonds of H, O, Cl and I atoms to metals, r²SCAN+rVV10 overbound by a mean 12% (28% in the four with a halogen), where RPBE erred by 5%. RPBE has no dispersion term, so can put a state that dispersion binds, as it does a large adsorbed molecule, far too high. The methods' agreement is therefore also counted without it."], "members": [{"member": "F", "note": "Its own record lists a doubt.", "r²SCAN+rVV10": 5.01, "rev-vdW-DF2": 4.55, "RPBE": 3.22}, {"member": "Cl", "note": "Its own record lists a doubt.", "r²SCAN+rVV10": 5.41, "rev-vdW-DF2": 5.03, "RPBE": 3.38}], "agreement": {"margin": 0.03, "all methods but RPBE": {"on_each_member's_sign": {"agree": 2, "disagree": 0}, "on_each_pair's_order": {"agree": 1, "disagree": 0}}, "all methods": {"on_each_member's_sign": {"agree": 2, "disagree": 0}, "on_each_pair's_order": {"agree": 1, "disagree": 0}}, "rev-vdW-DF2 against r²SCAN+rVV10": {"on_each_member's_sign": {"agree": 2, "disagree": 0}, "on_each_pair's_order": {"agree": 1, "disagree": 0}, "mean_difference": -0.42, "mean_absolute_difference_as_percent_of_the_mean_size": 8.1, "mean_absolute_difference_in_changes_between_members_as_percent_of_their_mean_size": 20.0}, "RPBE against r²SCAN+rVV10": {"on_each_member's_sign": {"agree": 2, "disagree": 0}, "on_each_pair's_order": {"agree": 1, "disagree": 0}, "mean_difference": -1.91, "mean_absolute_difference_as_percent_of_the_mean_size": 36.7, "mean_absolute_difference_in_changes_between_members_as_percent_of_their_mean_size": 60.0}}}, {"quantity": "the reaction energy, to the product in the gas, in eV", "methods_and_checks": ["Plane-wave PAW DFT on slabs in the DFT code, with no zero-point terms. A learned potential proposed the structures, r²SCAN+rVV10 converged them, and any other method is a single point on those. This sort of step hasn't been checked against measurements. In a related check of 14 measured bonds of H, O, Cl and I atoms to metals, r²SCAN+rVV10 overbound by a mean 12% (28% in the four with a halogen), where RPBE erred by 5%. RPBE has no dispersion term, so can put a state that dispersion binds, as it does a large adsorbed molecule, far too high. The methods' agreement is therefore also counted without it."], "members": [{"member": "F", "note": "Its own record lists a doubt.", "r²SCAN+rVV10": 4.9, "rev-vdW-DF2": 4.43, "RPBE": 3.08}, {"member": "Cl", "note": "Its own record lists a doubt.", "r²SCAN+rVV10": 5.98, "rev-vdW-DF2": 5.47, "RPBE": 3.7}], "agreement": {"margin": 0.03, "all methods but RPBE": {"on_each_member's_sign": {"agree": 2, "disagree": 0}, "on_each_pair's_order": {"agree": 1, "disagree": 0}}, "all methods": {"on_each_member's_sign": {"agree": 2, "disagree": 0}, "on_each_pair's_order": {"agree": 1, "disagree": 0}}, "rev-vdW-DF2 against r²SCAN+rVV10": {"on_each_member's_sign": {"agree": 2, "disagree": 0}, "on_each_pair's_order": {"agree": 1, "disagree": 0}, "mean_difference": -0.49, "mean_absolute_difference_as_percent_of_the_mean_size": 9.0, "mean_absolute_difference_in_changes_between_members_as_percent_of_their_mean_size": 3.7}, "RPBE against r²SCAN+rVV10": {"on_each_member's_sign": {"agree": 2, "disagree": 0}, "on_each_pair's_order": {"agree": 1, "disagree": 0}, "mean_difference": -2.05, "mean_absolute_difference_as_percent_of_the_mean_size": 37.7, "mean_absolute_difference_in_changes_between_members_as_percent_of_their_mean_size": 42.6}}}]}